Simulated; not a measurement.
{"material": "amorphous Zr₆₇Hf₃₃ oxynitride with 38% N", "family": "amorphous high-κ oxides", "design": {"base": "Zr", "second": "Hf", "second_percent": 33, "third": null, "third_percent": 0, "fourth": null, "fourth_percent": 0, "nitrogen": 38}, "nominal_atomic_percent": {"Hf": 12.31, "N": 23.82, "O": 38.87, "Zr": 24.99}, "method": "One cell of this glass, which learned potentials quenched from the melt and DFT then relaxed. One cell's values scatter about the glass's. Springs kept the hot anions from pairing. So fast a quench leaves more disorder than a real glass has, and the composition may really crystallise or unmix. VASP then calculated the cells in r²SCAN+rVV10 at one k-point, without spin. A cell counts as relaxed if no force is over 0.15 eV/Å. A learned potential proposes how the ions follow a strain or a field, and directions in which it slides are pinned. That can leave one cell's modulus a fifth too high. The moduli are Voigt's averages, an upper bound. Neighbours are counted within 1.32 times the cation's usual distance to its three nearest anions, and their means are over the cations. The mean bond length averages each kind of bond's median. The formation energy is from the elements' crystals and molecules, whose runs had their own cutoff and k-meshes, with no correction. The electrons' responses are plain r²SCAN's. The spectrum is of independent electrons on a finer mesh, with the empty bands raised by HSE06's shift. Tauc's line is fitted where α is 30,000 to 200,000 per cm, and no gap is given where it ends well below the cells' lowest transitions. The index is at 633 nm, from ε∞ in a finite field, with that spectrum's dispersion.", "check_against_measurements": {"summary": "Against measurements on dense films and bulk glasses of oxides and oxynitrides, this method's mean error, and its root-mean-square error in a change, were: density 1% low and 5% (45 cases); Young's modulus 18% low and 21% (29 cases); index 1% high and 3% (34 cases); dielectric constant κ 3% low and 37% (76 cases); Tauc gap 13% low and 23% (31 cases, and 1 with no value). Over amorphous materials of all sorts, they were 1% high and 2% for 50 bond lengths, and 1% high and 13% for 53 coordination numbers. No formation energy or thermal conductivity was compared.", "properties": {"density": {"bar": "met", "least_change_taken_as_resolved": "12%"}, "Young's modulus": {"bar": "missed, with an error in a change of 21% (23% among films), against a bar of 11% and 64% for predicting no change", "least_change_taken_as_resolved": "26%"}, "refractive index": {"bar": "missed, with an error in a change of 4.1% among films, against a bar of 3.5% and 19% for predicting no change", "least_change_taken_as_resolved": "7%"}, "dielectric constant κ": {"bar": "missed, with an error in a change of 37% (45% among films), against a bar of 15% and 90% for predicting no change", "least_change_taken_as_resolved": "57%"}, "Tauc gap": {"bar": "missed, with an error in a change of 23%, against a bar of 9% and 39% for predicting no change", "least_change_taken_as_resolved": "26%"}, "mean bond length": {"bar": "missed, with an error in a change of 2.7% among films, against a bar of 2% and 22% for predicting no change", "least_change_taken_as_resolved": "4%"}, "mean coordination number": {"bar": "missed, with an error in a change of 13% (15% among films), against a bar of 10% and 69% for predicting no change", "least_change_taken_as_resolved": "17%"}}}, "known_limit": "In the comparison with measurements, five of nine films with much La or Zr had a calculated κ of 1.6 to 1.8 times the measured one, though two of LaLuO₃ had a third too little. So a rise in κ that comes from adding either may not be real.", "atoms_in_the_cell": {"Hf": 12, "N": 24, "O": 38, "Zr": 25}, "density_g_per_cm3": 6.947, "youngs_modulus_gpa": 134.657, "mean_coordination": 6.135, "mean_bond_length_angstrom": 2.151, "formation_energy_ev_per_atom": -2.852, "static_dielectric_constant": 27.349, "refractive_index": 2.475, "tauc_gap_ev": 3.384, "bulk_modulus_gpa": 126.78, "shear_modulus_gpa": 50.892, "electronic_dielectric_constant": 5.749, "hse06_gap_between_levels_at_gamma_ev": 3.426, "failures": [], "structure_from_the_learned_potential": {"cubic_cell_side_angstrom": 10.876, "positions_angstrom": {"Hf": [[4.626, 6.433, 9.955], [6.852, 2.683, 7.165], [2.506, 0.335, 5.717], [8.419, 4.654, 3.038], [3.404, 9.028, 0.778], [7.301, 7.466, 8.352], [7.007, 7.66, 4.699], [2.425, 8.199, 4.623], [10.518, 3.512, 8.89], [7.751, 4.347, 10.331], [1.222, 6.78, 9.471], [10.51, 8.945, 0.776]], "N": [[8.961, 0.588, 4.975], [5.342, 3.908, 6.439], [1.079, 4.782, 9.784], [10.207, 6.365, 5.766], [3.094, 7.073, 6.394], [0.486, 8.738, 5.155], [10.343, 5.029, 3.194], [10.751, 1.472, 8.648], [6.759, 6.185, 10.028], [10.814, 3.924, 6.891], [3.552, 8.317, 2.855], [6.142, 9.401, 5.217], [3.914, 5.042, 0.629], [5.177, 7.686, 8.172], [9.293, 0.26, 0.431], [8.61, 2.673, 2.473], [8.358, 3.831, 8.403], [7.083, 6.516, 6.492], [8.354, 9.294, 7.971], [8.277, 3.394, 5.475], [2.921, 7.774, 9.879], [1.65, 6.267, 4.229], [1.116, 3.879, 1.578], [8.553, 5.437, 1.084]], "O": [[0.973, 7.445, 7.669], [6.18, 5.493, 2.272], [10.556, 7.206, 10.53], [4.089, 10.685, 1.671], [3.577, 9.511, 5.74], [4.074, 0.876, 4.109], [3.68, 4.457, 3.278], [6.638, 0.344, 2.885], [3.6, 10.531, 10.01], [0.262, 1.02, 2.764], [0.02, 9.76, 9.564], [6.596, 8.644, 2.556], [2.928, 2.25, 9.381], [2.22, 2.403, 3.93], [9.189, 6.631, 8.174], [5.185, 6.597, 4.516], [0.302, 7.281, 1.929], [3.869, 2.262, 1.112], [5.022, 7.561, 0.804], [8.753, 8.721, 5.286], [3.54, 1.806, 6.455], [1.522, 9.745, 0.901], [2.755, 4.229, 6.016], [1.386, 1.513, 0.445], [8.296, 6.77, 3.38], [1.946, 10.373, 3.812], [9.682, 3.501, 10.785], [6.359, 3.082, 0.157], [6.406, 1.265, 5.807], [5.844, 3.02, 3.535], [9.748, 9.322, 2.655], [3.933, 5.175, 8.481], [2.222, 10.462, 7.705], [6.45, 0.022, 10.727], [5.448, 2.141, 8.632], [0.574, 0.891, 5.732], [8.314, 1.117, 7.592], [8.339, 8.562, 0.411]], "Zr": [[1.378, 5.74, 6.258], [7.63, 10.367, 6.204], [10.584, 10.435, 4.167], [4.205, 2.939, 4.769], [10.144, 1.961, 1.286], [1.548, 0.339, 9.538], [10.367, 7.191, 3.845], [5.221, 3.714, 1.692], [10.625, 5.439, 1.025], [8.884, 5.081, 6.663], [4.949, 6.039, 6.564], [7.593, 10.29, 1.36], [3.36, 8.572, 7.744], [4.859, 1.175, 10.395], [2.355, 0.952, 2.398], [9.925, 1.988, 6.406], [3.771, 3.286, 7.784], [7.56, 1.843, 4.053], [7.184, 7.064, 1.168], [2.444, 3.636, 0.088], [4.294, 6.404, 2.645], [5.051, 10.0, 3.605], [1.458, 4.276, 3.493], [10.023, 8.109, 6.875], [9.226, 0.025, 9.187]]}}, "structure_relaxed_by_dft": {"cubic_cell_side_angstrom": 10.865, "positions_angstrom": {"Hf": [[4.619, 6.43, 9.95], [6.856, 2.687, 7.158], [2.498, 0.351, 5.692], [8.384, 4.616, 3.099], [3.399, 9.013, 0.762], [7.302, 7.465, 8.356], [6.977, 7.651, 4.679], [2.415, 8.192, 4.623], [10.519, 3.507, 8.868], [7.733, 4.334, 10.317], [1.204, 6.793, 9.463], [10.49, 8.943, 0.768]], "N": [[8.954, 0.583, 4.979], [5.35, 3.892, 6.429], [1.112, 4.787, 9.741], [10.199, 6.372, 5.76], [3.081, 7.079, 6.428], [0.474, 8.754, 5.142], [10.312, 5.039, 3.209], [10.736, 1.466, 8.629], [6.753, 6.174, 10.032], [10.825, 3.929, 6.865], [3.524, 8.312, 2.836], [6.132, 9.39, 5.218], [3.898, 5.053, 0.66], [5.187, 7.667, 8.168], [9.326, 0.236, 0.445], [8.61, 2.66, 2.461], [8.376, 3.807, 8.392], [7.069, 6.502, 6.488], [8.368, 9.283, 7.947], [8.271, 3.415, 5.431], [2.924, 7.78, 9.85], [1.67, 6.251, 4.237], [1.113, 3.882, 1.597], [8.515, 5.395, 1.11]], "O": [[0.954, 7.439, 7.659], [6.144, 5.502, 2.306], [10.537, 7.173, 10.563], [4.109, 10.665, 1.645], [3.585, 9.517, 5.699], [4.084, 0.887, 4.077], [3.661, 4.406, 3.28], [6.622, 0.337, 2.873], [3.618, 10.511, 9.983], [0.282, 1.038, 2.744], [0.01, 9.719, 9.532], [6.568, 8.618, 2.585], [2.959, 2.233, 9.384], [2.202, 2.366, 3.964], [9.175, 6.623, 8.17], [5.143, 6.6, 4.517], [0.307, 7.312, 1.96], [3.88, 2.255, 1.118], [5.005, 7.552, 0.804], [8.733, 8.682, 5.26], [3.55, 1.801, 6.44], [1.518, 9.775, 0.855], [2.792, 4.24, 6.019], [1.397, 1.542, 0.421], [8.262, 6.753, 3.357], [1.948, 10.36, 3.798], [9.692, 3.527, 10.773], [6.35, 3.072, 0.161], [6.401, 1.273, 5.796], [5.88, 3.053, 3.537], [9.698, 9.343, 2.644], [3.972, 5.144, 8.499], [2.222, 10.482, 7.686], [6.485, 0.024, 10.696], [5.47, 2.137, 8.618], [0.564, 0.897, 5.709], [8.301, 1.107, 7.58], [8.33, 8.537, 0.42]], "Zr": [[1.385, 5.728, 6.265], [7.613, 10.351, 6.196], [10.579, 10.456, 4.134], [4.223, 2.939, 4.765], [10.149, 1.974, 1.27], [1.566, 0.31, 9.544], [10.3, 7.214, 3.849], [5.213, 3.717, 1.701], [10.579, 5.445, 1.056], [8.872, 5.098, 6.65], [4.932, 6.02, 6.555], [7.611, 10.279, 1.369], [3.391, 8.598, 7.746], [4.878, 1.175, 10.383], [2.378, 0.954, 2.384], [9.921, 1.985, 6.393], [3.779, 3.259, 7.783], [7.545, 1.814, 4.034], [7.16, 7.046, 1.194], [2.428, 3.64, 0.085], [4.226, 6.377, 2.645], [5.017, 9.975, 3.604], [1.422, 4.236, 3.534], [10.029, 8.129, 6.864], [9.215, 0.021, 9.182]]}}, "run_times": ["melt and quench on the learned potential PET-MAD-S 1.6 (with VASP's single points, to correct its pressure), 6 runs (99 to 102 atoms): 8,343 to 12,632 s each on 4 vCPUs (AMD EPYC).", "r²SCAN+rVV10 relaxation in VASP, 6 runs (99 to 102 atoms): 433 to 1,970 s each on 16 vCPUs (AMD EPYC, Intel Xeon).", "r²SCAN response to a field in VASP, 4 runs (99 to 102 atoms): 1,066 to 2,966 s each on 16 vCPUs (AMD EPYC, Intel Xeon).", "r²SCAN+rVV10 force constants in VASP, 4 runs (99 to 102 atoms): 770 to 927 s each on 16 vCPUs (AMD EPYC).", "r²SCAN+rVV10 elastic constants in VASP, 6 runs (99 to 102 atoms): 806 to 2,404 s each on 16 vCPUs (AMD EPYC, Intel Xeon).", "HSE06 levels in VASP, 4 runs (99 to 102 atoms): 327 to 380 s each on 16 vCPUs (AMD EPYC).", "r²SCAN optical spectrum in VASP, 4 runs (99 to 102 atoms): 482 to 1,195 s each on 16 vCPUs (AMD EPYC, Intel Xeon)."]}